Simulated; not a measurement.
{"material": "CuZn(110) on TiO₂(101) (anatase structure)", "family": "metal films on oxides and halides", "design": {"metal": "CuZn(110)", "substrate": "anatase(101)"}, "interface": "CuZn(110) on TiO₂(101) (anatase structure)", "metal_structure": "caesium chloride", "model": "A clean film on a clean face, at 0 K. It is strained to a common cell with at least six of its atoms to a layer, and never to a smaller one or a multiple of that, even where the two lattices match, so it usually meets the face at many different sites. The work of adhesion is the work to part them, or twice the metal's surface energy if that is less. The contact angle follows from it by the Young–Dupré equation.", "method": "r²SCAN+rVV10 with PAW at 450 eV, in the DFT code. The learned potential PET-MAD searched for the face's reconstruction and the film's placing, and DFT relaxed the lowest that it found, with the ceramic's lower half held and the film's outer layers rigid. There is no dipole correction. Each material's crystal and surface energy, and an insulator's band edges, were calculated once beforehand, and aren't among this design's timed runs.", "check_against_measurements": {"summary": "The work of adhesion was compared with published wetting, mostly read at second hand (Harding 1970, Ogino 1973, Li 1992, Gladkikh 2015, and others). Nearly all is of liquid drops, whose works were divided by 0.78, the median ratio of the liquids' measured tensions to the calculated surface energies. On 46 pairs, changes were 0.73 J/m² off, against 0.84 for predicting none, but changes of substrate alone were no better than predicting none, and Fe, Co and Ni on silica came out about 1 J/m² too low. So the least change is supported only for a change of metal. A single contact angle, fitted to all pairs, does better, at 0.60. Pairs that reacted in the laboratory were left out, though some are allowed here, such as Ti on MgO. The angle was not scored, and the height and the barrier are unchecked. Three pairs that were found later, on Y₂O₃ and BaTiO₃, were missed by 0.4 to 0.6 J/m², and leave those figures nearly as they are. Only 16 of the listed crystals were compared, so the rest are unchecked, as are films of Sb, Bi and compounds.", "properties": {"work of adhesion": {"bar": "missed, with an error in a change of 0.73 J/m² where at most 0.45 was allowed, and 73% of signs right where 80% were needed", "least_change_taken_as_resolved": "0.8 J/m²"}}, "failed": {"a work of adhesion's change between two substrates": "an error in a change of 0.68 J/m², against a bar of 0.45 and 0.60 for predicting no change"}}, "known_limit": "The work to part is the strained film's, while the metal's surface energy is the unstrained one. The contact angle, the cap on the work of adhesion and any interface energy therefore mix the two, and may be biased where the strain changes the film's area by over 5%, as it does in this cell. The size of that bias wasn't calculated.", "warnings": ["A barrier below about 1 eV may be no barrier at all, since r²SCAN's Fermi level stops near its own conduction edge, which lies up to 0.8 eV below HSE06's.", "There is no Hubbard U, and no spin unless the metal is a magnet, so electrons that pass to the oxide's cations are poorly described.", "The film is perfectly ordered, and none of its elements is let gather at a face. Its contact angle is only formal."], "work_of_adhesion_J_per_m2": 0.76, "work_to_part_J_per_m2": 0.76, "work_to_part_before_sides_relax_J_per_m2": 1.06, "work_to_part_by_PET_MAD_J_per_m2": 0.48, "given_back_as_sides_relax_J_per_m2": {"film": 0.06, "ceramic": 0.24}, "contact_angle_degrees": 122, "metal_surface_energy_J_per_m2": 1.61, "ceramic_surface_energy_mean_of_both_faces_J_per_m2": 0.91, "first_layer_above_highest_ceramic_atom_angstrom": 1.96, "first_layer_to_nearest_ceramic_atom": {"Cu–O": {"least_angstrom": 1.97, "mean_angstrom": 2.73, "film_atoms": 6, "film_atoms_near_the_least": 1, "near_means_within_angstrom": 0.35}, "Cu–Ti": {"least_angstrom": 2.92, "mean_angstrom": 3.35, "film_atoms": 6, "film_atoms_near_the_least": 2, "near_means_within_angstrom": 0.35}, "Zn–O": {"least_angstrom": 2.04, "mean_angstrom": 2.45, "film_atoms": 6, "film_atoms_near_the_least": 3, "near_means_within_angstrom": 0.35}, "Zn–Ti": {"least_angstrom": 3.08, "mean_angstrom": 3.28, "film_atoms": 6, "film_atoms_near_the_least": 5, "near_means_within_angstrom": 0.35}}, "in_the_top_angstrom_of_a_cell_of_the_bare_face": "2 O and 1 Ti", "area_angstrom2": 77.4, "film_principal_strains": [0.0608, 0.0179], "angle_as_laid_between_film_shortest_in_plane_bond_and_face_shortest_repeat_degrees": 18.7, "k_mesh": [4, 3, 1], "electron_barrier_with_HSE06_edges_eV": 0.15, "ceramic_HSE06_gap_on_its_mesh_eV": 3.67, "barrier_range_over_the_middle_atoms_eV": 0.23, "barrier_definition": "The bulk's HSE06 conduction edge, lined up on the electrostatic potential at the slab's middle atoms, less the slab's r²SCAN+rVV10 Fermi level. The range is the span of those atoms' line-ups. That span is between single sites of a thin, relaxed slab, and isn't the mean's error. In 173 test designs the innermost atoms alone moved the mean by at most about 0.25 eV.", "bulk_HSE06_and_r2SCAN_edges_seconds_on_16_CPUs": 140, "crystals": ["CuZn is indexed in Pm-3m, with a = 2.906 Å, as DFT relaxed it. It started from the Crystallography Open Database's entry 9008814, which PET-MAD relaxed first."], "structure_relaxed_by_PET_MAD": {"cell_angstrom": [[-2.611, -7.086, 0.0], [9.616, -3.543, 0.0], [0.0, 0.0, 28.384]], "elements": ["O", "O", "O", "O", "Ti", "Ti", "Ti", "Ti", "O", "O", "O", "O", "O", "O", "O", "O", "Ti", "Ti", "Ti", "Ti", "O", "O", "O", "O", "O", "O", "O", "O", "Ti", "Ti", "Ti", "Ti", "O", "O", "O", "O", "O", "O", "O", "O", "Ti", "Ti", "Ti", "Ti", "O", "O", "O", "O", "O", "O", "O", "O", "Ti", "Ti", "Ti", "Ti", "O", "O", "O", "O", "O", "O", "O", "O", "Ti", "Ti", "Ti", "Ti", "O", "O", "O", "O", "Zn", "Zn", "Zn", "Zn", "Zn", "Zn", "Cu", "Cu", "Cu", "Cu", "Cu", "Cu", "Zn", "Zn", "Zn", "Zn", "Zn", "Zn", "Cu", "Cu", "Cu", "Cu", "Cu", "Cu", "Zn", "Zn", "Zn", "Zn", "Zn", "Zn", "Cu", "Cu", "Cu", "Cu", "Cu", "Cu", "Zn", "Zn", "Zn", "Zn", "Zn", "Zn", "Cu", "Cu", "Cu", "Cu", "Cu", "Cu"], "positions_angstrom": [[2.854, -5.076, 5.5], [4.159, -1.533, 5.5], [8.315, -5.076, 5.5], [7.01, -8.618, 5.5], [1.344, -4.518, 6.312], [0.039, -8.061, 6.312], [6.805, -4.518, 6.312], [5.5, -8.061, 6.312], [0.202, -6.11, 6.119], [1.507, -2.567, 6.119], [5.663, -6.11, 6.119], [4.357, -9.653, 6.119], [-0.496, -3.84, 6.902], [-1.802, -7.383, 6.902], [4.964, -3.84, 6.902], [3.659, -7.383, 6.902], [-1.495, -5.484, 6.95], [-0.19, -1.941, 6.95], [3.965, -5.484, 6.95], [2.66, -9.027, 6.95], [2.187, -4.829, 7.853], [0.882, -8.372, 7.853], [7.648, -4.829, 7.853], [6.343, -8.372, 7.853], [-1.166, -5.606, 8.957], [0.14, -2.063, 8.957], [4.295, -5.606, 8.957], [2.99, -9.149, 8.957], [2.61, -4.986, 9.723], [3.916, -1.443, 9.723], [8.071, -4.986, 9.723], [6.766, -8.528, 9.723], [1.61, -6.629, 9.87], [2.915, -3.086, 9.87], [7.07, -6.629, 9.87], [8.376, -3.086, 9.87], [0.864, -4.343, 10.454], [2.161, -0.794, 10.406], [6.321, -4.341, 10.431], [5.015, -7.884, 10.411], [-0.166, -5.979, 10.487], [1.137, -2.429, 10.483], [5.297, -5.977, 10.48], [6.594, -2.427, 10.482], [-1.827, -5.371, 11.347], [-0.521, -1.822, 11.351], [3.631, -5.375, 11.346], [2.33, -8.894, 11.349], [0.241, -6.196, 12.484], [1.589, -2.528, 12.454], [5.712, -6.164, 12.448], [4.42, -9.655, 12.451], [-1.494, -5.496, 13.274], [-0.192, -1.957, 13.29], [3.961, -5.486, 13.27], [2.666, -9.04, 13.3], [-1.192, -3.59, 13.356], [-2.474, -7.142, 13.425], [4.266, -3.581, 13.352], [2.968, -7.138, 13.442], [2.247, -4.855, 14.058], [0.969, -8.418, 14.244], [7.73, -4.863, 14.107], [6.406, -8.399, 14.131], [1.147, -6.468, 14.019], [2.466, -2.93, 13.956], [6.623, -6.469, 13.964], [7.922, -2.919, 13.959], [-0.425, -5.8, 14.861], [0.878, -2.444, 14.844], [5.079, -5.79, 14.82], [3.726, -9.492, 14.825], [0.911, -3.255, 16.718], [5.653, -5.195, 16.696], [3.636, -1.533, 16.775], [8.324, -8.694, 16.641], [8.461, -3.459, 16.96], [3.424, -6.944, 16.846], [1.158, -5.978, 16.958], [5.97, -7.853, 16.965], [3.289, -4.142, 16.961], [1.212, -0.674, 17.05], [8.025, -6.121, 16.927], [6.035, -2.575, 16.8], [2.276, -5.141, 18.935], [7.054, -6.946, 18.955], [4.713, -3.346, 18.806], [-0.125, -6.914, 18.886], [9.45, -5.18, 18.833], [4.62, -8.778, 18.819], [-0.138, -4.304, 18.728], [4.668, -6.055, 18.817], [2.272, -2.455, 18.75], [7.132, -9.536, 18.794], [6.994, -4.36, 18.713], [2.247, -7.865, 18.859], [1.071, -3.36, 20.829], [5.879, -5.131, 20.829], [3.544, -1.588, 20.829], [8.214, -8.674, 20.829], [8.352, -3.36, 20.829], [3.406, -6.903, 20.829], [1.002, -6.017, 20.829], [5.81, -7.788, 20.829], [3.475, -4.245, 20.829], [1.139, -0.703, 20.829], [8.283, -6.017, 20.829], [5.948, -2.474, 20.829], [2.238, -5.131, 22.884], [7.046, -6.903, 22.884], [4.711, -3.36, 22.884], [-0.235, -6.903, 22.884], [9.519, -5.131, 22.884], [4.574, -8.674, 22.884], [-0.166, -4.246, 22.884], [4.642, -6.017, 22.884], [2.307, -2.474, 22.884], [6.978, -9.56, 22.884], [7.115, -4.246, 22.884], [2.169, -7.788, 22.884]]}, "structure_relaxed_by_DFT": {"cell_angstrom": [[-2.611, -7.086, 0.0], [9.616, -3.543, 0.0], [0.0, 0.0, 28.384]], "elements": ["O", "O", "O", "O", "Ti", "Ti", "Ti", "Ti", "O", "O", "O", "O", "O", "O", "O", "O", "Ti", "Ti", "Ti", "Ti", "O", "O", "O", "O", "O", "O", "O", "O", "Ti", "Ti", "Ti", "Ti", "O", "O", "O", "O", "O", "O", "O", "O", "Ti", "Ti", "Ti", "Ti", "O", "O", "O", "O", "O", "O", "O", "O", "Ti", "Ti", "Ti", "Ti", "O", "O", "O", "O", "O", "O", "O", "O", "Ti", "Ti", "Ti", "Ti", "O", "O", "O", "O", "Zn", "Zn", "Zn", "Zn", "Zn", "Zn", "Cu", "Cu", "Cu", "Cu", "Cu", "Cu", "Zn", "Zn", "Zn", "Zn", "Zn", "Zn", "Cu", "Cu", "Cu", "Cu", "Cu", "Cu", "Zn", "Zn", "Zn", "Zn", "Zn", "Zn", "Cu", "Cu", "Cu", "Cu", "Cu", "Cu", "Zn", "Zn", "Zn", "Zn", "Zn", "Zn", "Cu", "Cu", "Cu", "Cu", "Cu", "Cu"], "positions_angstrom": [[2.854, -5.076, 5.5], [4.159, -1.533, 5.5], [8.315, -5.076, 5.5], [7.01, -8.618, 5.5], [1.344, -4.518, 6.312], [0.039, -8.061, 6.312], [6.805, -4.518, 6.312], [5.5, -8.061, 6.312], [0.202, -6.11, 6.119], [1.507, -2.567, 6.119], [5.663, -6.11, 6.119], [4.357, -9.653, 6.119], [-0.496, -3.84, 6.902], [-1.802, -7.383, 6.902], [4.964, -3.84, 6.902], [3.659, -7.383, 6.902], [-1.495, -5.484, 6.95], [-0.19, -1.941, 6.95], [3.965, -5.484, 6.95], [2.66, -9.027, 6.95], [2.187, -4.829, 7.853], [0.882, -8.372, 7.853], [7.648, -4.829, 7.853], [6.343, -8.372, 7.853], [-1.166, -5.606, 8.957], [0.14, -2.063, 8.957], [4.295, -5.606, 8.957], [2.99, -9.149, 8.957], [2.61, -4.986, 9.723], [3.916, -1.443, 9.723], [8.071, -4.986, 9.723], [6.766, -8.528, 9.723], [1.61, -6.629, 9.87], [2.915, -3.086, 9.87], [7.07, -6.629, 9.87], [8.376, -3.086, 9.87], [0.863, -4.341, 10.457], [2.16, -0.793, 10.408], [6.319, -4.34, 10.433], [5.013, -7.882, 10.413], [-0.162, -5.979, 10.512], [1.146, -2.429, 10.503], [5.304, -5.98, 10.504], [6.603, -2.43, 10.499], [-1.832, -5.364, 11.346], [-0.527, -1.817, 11.35], [3.626, -5.366, 11.344], [2.327, -8.88, 11.347], [0.234, -6.178, 12.497], [1.584, -2.512, 12.458], [5.701, -6.154, 12.459], [4.412, -9.65, 12.45], [-1.485, -5.491, 13.264], [-0.194, -1.945, 13.271], [3.97, -5.456, 13.254], [2.676, -9.018, 13.275], [-1.199, -3.585, 13.381], [-2.481, -7.129, 13.433], [4.258, -3.559, 13.359], [2.96, -7.119, 13.462], [2.253, -4.834, 14.052], [0.968, -8.405, 14.255], [7.731, -4.857, 14.1], [6.397, -8.392, 14.12], [1.166, -6.449, 14.041], [2.468, -2.91, 13.974], [6.625, -6.466, 13.99], [7.925, -2.913, 13.972], [-0.426, -5.801, 14.87], [0.876, -2.417, 14.842], [5.081, -5.767, 14.823], [3.723, -9.48, 14.811], [0.911, -3.257, 16.698], [5.674, -5.164, 16.686], [3.635, -1.566, 16.757], [8.308, -8.69, 16.627], [8.45, -3.439, 16.962], [3.416, -6.932, 16.84], [1.145, -6.0, 16.927], [5.959, -7.832, 16.92], [3.254, -4.2, 16.91], [1.197, -0.667, 16.97], [8.033, -6.108, 16.904], [6.07, -2.515, 16.76], [2.276, -5.165, 18.888], [7.06, -6.96, 18.898], [4.719, -3.363, 18.715], [-0.143, -6.934, 18.814], [9.474, -5.19, 18.773], [4.621, -8.757, 18.77], [-0.127, -4.315, 18.692], [4.674, -6.045, 18.772], [2.281, -2.476, 18.708], [7.123, -9.542, 18.766], [7.02, -4.359, 18.706], [2.233, -7.879, 18.817], [1.071, -3.363, 20.748], [5.88, -5.134, 20.748], [3.544, -1.592, 20.748], [8.215, -8.677, 20.748], [8.352, -3.363, 20.748], [3.407, -6.906, 20.748], [1.002, -6.02, 20.748], [5.811, -7.792, 20.748], [3.475, -4.249, 20.748], [1.14, -0.706, 20.748], [8.284, -6.02, 20.748], [5.948, -2.477, 20.748], [2.239, -5.134, 22.803], [7.047, -6.906, 22.803], [4.712, -3.363, 22.803], [-0.234, -6.906, 22.803], [9.52, -5.134, 22.803], [4.574, -8.677, 22.803], [-0.165, -4.249, 22.803], [4.643, -6.02, 22.803], [2.308, -2.477, 22.803], [6.978, -9.563, 22.803], [7.116, -4.249, 22.803], [2.17, -7.792, 22.803]]}, "run_times": ["search of a film's placings with PET-MAD (120 atoms): 94 s on 16 vCPUs (AMD EPYC).", "r²SCAN+rVV10 relaxation of a slab, 5 runs (48 to 120 atoms): 107 to 494 s each on 16 vCPUs (AMD EPYC, Intel Xeon).", "r²SCAN+rVV10 levels of a slab (120 atoms): 88 s on 16 vCPUs (AMD EPYC)."]}